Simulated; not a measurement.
{"formula": "Mg5Rh6Sn", "space_group": "Cmmm", "property": "optical response and colour of a metal", "method": {"name": "r²SCAN", "program": "dft", "known_error": "In our tests on 21 metals, its reflectance near 633 nm missed the measured one by 4 percentage points in the median, but by 19 to 28 in copper, TiN and AuAl₂, and in an earlier test by 38 in VN."}, "notes": ["The spectrum is that of independent particles, without local fields or spin–orbit coupling. The free electrons' damping isn't calculated, but taken as 0.1 eV. The transitions between bands are smeared by 0.1 eV, and their lifetimes, which would smooth peaks and dips, are left out.", "A reflectance is a flat surface's at normal incidence, and the colour is that of its mirror reflection in daylight. They and ε are means over polarisations. The film is free-standing and has that mean ε, and the sunlight is AM1.5G. The sphere is far smaller than the wavelength, and a value for a range is a mean over photon energy.", "The lowest plasmon is taken as the first energy at which ε₁ rises through zero with an ε₂ under 2, or under 5 if that zero is sharp. The strongest peak of energy loss can lie far higher. Over 8 eV ε₁ often grazes zero, so the plasmon can be many eV wide, and another zero could have counted. Its energy hasn't been tested against measurement."], "structure": {"cell": {"a": 4.401, "b": 13.174, "c": 6.207}, "sites": [["Mg", "2a", 0, 0, 0], ["Mg", "4i", 0, 0.3339, 0], ["Mg", "4j", 0, 0.33, 0.5], ["Rh", "4l", 0, 0.5, 0.2514], ["Rh", "8n", 0, 0.1659, 0.249], ["Sn", "2d", 0, 0, 0.5]], "relaxed_in": "r²SCAN", "starting_structure": "a calculated one from the Alexandria database"}, "values": {"unscreened_plasma_energy_of_free_electrons_eV": 5.65, "least_unscreened_plasma_energy_over_polarisations_eV": 5.51, "polarisation_of_plasmon_and_onset": "none, as they are those of the mean ε", "lowest_plasmon_eV": 16.09, "interband_onset_eV": null, "reflectance_percent": {"450 nm": 51, "550 nm": 53, "633 nm": 57, "650 nm": 57}, "permittivity_at_633_nm": {"ε1": -5.1, "ε2": 15}, "interband_ε2": {"0.5 eV": 46, "0.75 eV": 24, "1 eV": 16, "1.25 eV": 13, "1.5 eV": 14, "2 eV": 14, "3 eV": 9.4, "5 eV": 6.7}, "plasmonic_quality_−ε1/ε2_at_633_nm": 0.33, "colour_CIELAB": {"L*": 79, "a*": 1, "b*": 3, "C*": 3}, "sunlight_absorbed_by_an_opaque_piece_percent": 37, "daylight_through_a_10_nm_film_percent": 31, "width_of_hyperbolic_range_eV": 0.0, "absorption_of_a_small_sphere_in_water_um2_per_um3": {"400 to 700 nm": 22, "700 to 1350 nm": 7.1}, "mean_interband_ε2_from_800_to_2500_nm": 20}, "ground_state": {"method": "r²SCAN", "program": "dft", "energy_above_hull_meV_per_atom": 0, "magnetic_order": "none"}, "notes_on_the_results": {"notes": ["The free electrons' plasma energy is 5.65 eV (5.8 along a, 5.6 along b and 5.5 along c). The mean ε₁ first rises through zero at 4.17 eV, but with an ε₂ of 5.1 that is too damped to count as a plasmon. The lowest zero that is sharp, or has little loss, is the plasmon at 16.09 eV.", "Up to 8 eV, the mean ε₂ of the transitions between bands has a local peak of 7.0 at 5.1 eV. It is already over 1 at 0.3 eV, the lowest energy that is looked at, so no onset is given. A clear window, in which it stays under 1 just above the plasmon, is looked for only where the plasmon lies under 5 eV.", "Between 0.5 and 5 eV, a small sphere of it in water absorbs with its most prominent peak at 3.76 eV, where its cross-section for each volume is 61 μm² per μm³ and ε is −1.3 + 5.4i for the polarisation that absorbs most. The sphere's plasmon needs ε₁ near −3.5 and a small ε₂.", "From 6.56 eV to 6.79 eV, ε₁ is negative for one polarisation and positive for another, and that is the widest of several such stretches. But to count as hyperbolic it has to be larger in size than ε₂ in both, and no such range is 0.05 eV wide. Within that stretch it comes nearest at 6.64 eV, where ε is 0.17 + 3.2i along a, 0.08 + 3.2i along b and −0.18 + 3.4i along c."]}, "run_times": {"this_property": ["r²SCAN single point with independent-particle optics (12 atoms, 320 k-points, 80-point k-mesh for the optics, 170 bands, k·p interpolation between the k-points): 1.8 min on 4 vCPUs (AMD EPYC)."]}}